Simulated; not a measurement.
{"formula": "Ta3NbMn2", "space_group": "P4/mmm", "property": "electric field gradients and quadrupole couplings", "method": {"name": "r²SCAN", "program": "dft", "known_error": "In our tests on 74 crystals, 83 quadrupole couplings of various elements lay typically 10% from the measured ones, and within 25% four times in five, though small ones can be far off."}, "notes": ["The gradients are for atoms at rest. Vzz is the tensor's principal value of largest size. A coupling is the size of eQVzz/h, for the isotope's tabulated quadrupole moment Q (Stone, IAEA, INDC(NDS)-0833, 2021). A site's number counts its element's sites in the structure's order.", "Spin–orbit coupling is left out, which can move the gradients at and beside Ta. In our tests it moved some heavy elements' by next to nothing, and Bi's in Bi₂Se₃ by over half."], "caution": "Some of these results are doubtful; see the notes after them.", "values": {"sites": {"Ta1": {"Vzz_1e21_V_per_m2": null}, "Ta2": {"Vzz_1e21_V_per_m2": 6.25, "asymmetry": 0.0, "isotope": "181Ta", "quadrupole_coupling_size_MHz": 479, "highest_NQR_line_MHz": 103}, "Nb": {"Vzz_1e21_V_per_m2": 3.75, "asymmetry": 0.0, "Vzz_axis": "along c", "isotope": "93Nb", "quadrupole_coupling_size_MHz": 29.0, "highest_NQR_line_MHz": 4.83}, "Mn": {"Vzz_1e21_V_per_m2": -1.99, "asymmetry": 0.0, "isotope": "55Mn", "quadrupole_coupling_size_MHz": 15.9, "highest_NQR_line_MHz": 4.76}}}, "structure": {"cell": {"a": 3.096, "c": 9.683}, "sites": [["Ta", "1a", 0, 0, 0], ["Ta", "2g", 0, 0, 0.3118], ["Nb", "1d", 0.5, 0.5, 0.5], ["Mn", "2h", 0.5, 0.5, 0.1564]], "relaxed_in": "r²SCAN", "starting_structure": "a calculated one from the Alexandria database"}, "ground_state": {"method": "r²SCAN", "program": "dft", "energy_above_hull_meV_per_atom": 52, "magnetic_order": "none"}, "notes_on_the_results": {"notes": ["In 10²¹ V/m², Vzz comes out as −0.48 (asymmetry 0.00) at Ta1. That isn't given as a value, since it changes much with the k-points.", "By Löwdin's projections, Nb's d orbitals hold 4.44 electrons, and dxy + dx²−y² − (dxz + dyz)/2 − dz² is −0.03, with z along the axis of Vzz. These counts move charge from anions to cations, so they compare only between sites with like neighbours, and to about 0.03 electron. A positive imbalance makes Vzz more positive, but uneven p orbitals, which aren't counted, often outweigh it.", "At Ta2 and Mn, a coarser mesh of k-points may change the gradient by up to a quarter, or by 0.04 × 10²¹ V/m² where it is small."]}, "run_times": {"this_property": ["r²SCAN single point with electric field gradients (6 atoms, 4,056 k-points): 10 s on 16 vCPUs (AMD EPYC).", "r²SCAN single point with electric field gradients (6 atoms, 2,048 k-points): 21 s on 4 vCPUs (AMD EPYC).", "r²SCAN single point (6 atoms, 968 k-points): 15 s on 4 vCPUs (AMD EPYC).", "Together these used 5.1 vCPU-minutes."]}}